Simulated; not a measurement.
{"formula": "Sc2Ir3Al", "space_group": "P6_3/mmc", "property": "relaxed structure and formation energy", "method": {"name": "r²SCAN", "program": "dft", "known_error": "On alloys and other crystals with few anions or none in our tests, it missed measured formation enthalpies by 0.05 eV per atom and volumes by 1.5% on average. Its competing phases and elements may have used any of our builds. Put on one zero, their energies agreed within 0.13 meV per atom in nine of ten, but about one magnetic run in fifty ended in another state."}, "notes": ["A learned potential took the relaxation's first steps, and DFT finished it. No distortion of lower symmetry was looked for, except any that an order of spins or orbitals brings, so the crystal may be unstable against one.", "The values with spin–orbit coupling rest on a further run, with no atom moved. All the others leave it out.", "The hull is built from a list of measured and predicted phases of these elements, in the same method. Most of those were relaxed by a learned potential and then loosely by DFT, which in a few left the potential's cell as it was.", "In our tests the cohesive energies of 22 transition metals missed by 0.4 eV per atom on average, and a compound carries its elements' errors in proportion.", "The states at the Fermi level are averaged over about 0.1 eV.", "The formation energy is relative to hcp Sc (ferromagnetic in r²SCAN, unlike the real metal; the moments lower that metal by about 40 meV per Sc atom), fcc Ir and fcc Al."], "structure": {"cell": {"a": 5.419, "c": 7.676}, "sites": [["Sc", "4f", "1/3", "2/3", 0.0599], ["Ir", "6h", 0.8291, 0.6582, 0.25], ["Al", "2a", 0, 0, 0]], "relaxed_in": "r²SCAN", "before_relaxation": {"source": "a calculated one from the Open Quantum Materials Database", "space_group": "P6_3/mmc", "cell": {"a": 5.435, "c": 7.763}, "sites": [["Sc", "4f", "1/3", "2/3", 0.0604], ["Ir", "6h", 0.829, 0.658, 0.25], ["Al", "2a", 0, 0, 0]]}}, "values": {"formation_energy_eV_per_atom": -1.02, "energy_above_hull_meV_per_atom": 84, "cohesive_energy_eV_per_atom": 6.52, "band_gap_eV": 0.0, "states_at_fermi_level_per_eV_per_atom": 0.39, "unenhanced_sommerfeld_coefficient_mJ_per_K2_per_mol_of_atoms": 0.92, "density_g_per_cm3": 11.8, "volume_Å3_per_atom": 16.27, "magnetic_order": "none", "formation_energy_with_spin_orbit_eV_per_atom": -1.015, "band_gap_with_spin_orbit_eV": 0.0, "states_at_fermi_level_with_spin_orbit_per_eV_per_atom": 0.43, "dimensions_of_bonding": 3, "is_polar": false, "nearest_neighbours_Å": {"Ir–Al": 2.5, "Sc–Ir": 2.83}, "neighbours": {"Sc": "9 Ir (3 at 2.83 and 6 at 3.08 Å), 4 Sc (1 at 2.92 and 3 at 3.26 Å) and 3 Al at 3.16 Å", "Ir": "2 Al at 2.50 Å, 4 Ir (2 at 2.64 and 2 at 2.78 Å) and 6 Sc (2 at 2.83 and 4 at 3.08 Å) [icosahedron]", "Al": "6 Ir at 2.50 Å and 6 Sc at 3.16 Å [icosahedron]"}, "shortest_distances_of_other_pairs_Å": {"Al–Al": 3.84}, "lowest_mixture_of_other_formulas": [{"formula": "ScIr2Al", "space_group": "Fm-3m", "share_of_atoms": 0.667, "formation_energy_eV_per_atom": -1.095, "structure_is_from": "the Materials Project"}, {"formula": "ScIr", "space_group": "Pm-3m", "share_of_atoms": 0.333, "formation_energy_eV_per_atom": -1.122, "structure_is_from": "the Materials Project"}], "energy_above_that_mixture_meV_per_atom": 84}, "notes_on_the_results": {"notes": ["Another structure of this formula, one from Alexandria in space group Cmmm, lies 55 meV per atom below the crystal. That structure has a formation energy of −1.075 eV per atom and 15.5 Å³ per atom, and is listed with 6 atoms in its primitive cell. On its own mesh of k-points, that structure's gap is zero in r²SCAN.", "No lower state came from starting with parallel spins."]}, "run_times": {"relaxation_and_ground_state": ["The learned potential PET-MAD, first guess at the structure, which DFT may not use (12 atoms): 13 s on 4 vCPUs (AMD EPYC).", "r²SCAN single point, 5 runs (12 atoms): from 11 s (245 k-points, light settings) to 25 s (567 k-points) on 4 vCPUs (Intel Xeon), summing to 91 s.", "r²SCAN relaxation (12 atoms, 245 k-points, 5 steps): 12 s on 16 vCPUs (Intel Xeon).", "r²SCAN single point with band energies (12 atoms, 320 k-points, bands at 109 k-points): 8 s on 16 vCPUs (Intel Xeon).", "r²SCAN single point with density of states (12 atoms, 108 k-points, 864-point k-mesh for the density of states): 22 s on 4 vCPUs (Intel Xeon).", "r²SCAN+SOC single point with density of states (12 atoms, 108 k-points, 864-point k-mesh for the density of states): 25 s on 16 vCPUs (Intel Xeon).", "Together these used 20 vCPU-minutes."]}}